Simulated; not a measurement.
{"formula": "Sr3CaMnO6", "space_group": "R-3c", "property": "Bader charges", "method": {"name": "r²SCAN+U (U = 1.7 eV on Mn), with Bader's analysis of the density", "program": "our DFT code", "known_error": "In our tests on over 100 crystals, our DFT code's and VASP's mean charges of an element differed by 0.01 e in the median, and by about 0.3 e at most, in perchlorates, where our DFT code's match a calculation with all the electrons."}, "notes": ["A Bader charge is not an oxidation state: in a salt it's usually smaller, and in an alloy it also counts how the atoms share the space.", "Our own script averages the atoms' charges, and gives any maximum of the density on a bond between two like atoms of a non-metal or metalloid to those atoms.", "The remaining notes are on the crystal's structure and ground state.", "In our tests on oxides, the gap in r²SCAN with a U missed measured ones by 0.5 eV on average, and was about as often too wide as too narrow.", "r²SCAN+U can choose the wrong magnetic order, or give one to a crystal that really has none."], "structure": {"cell": {"a": 9.634, "c": 11.371}, "sites": [["Sr", "18e", 0.3643, 0, 0.25], ["Ca", "6a", 0, 0, 0.25], ["Mn", "6b", 0, 0, 0], ["O", "36f", 0.0217, 0.1733, 0.3988]], "relaxed_in": "r²SCAN+U (U = 1.7 eV on Mn)", "starting_structure": "a guess, made by putting other elements into another crystal's structure, and relaxing or resizing it with learned potentials"}, "values": {"mean_charges_e": {"Sr": 1.58, "Ca": 1.5, "Mn": 1.92, "O": -1.36}, "mean_basin_volumes_Å3": {"Sr": 16.3, "Ca": 11.8, "Mn": 6.8, "O": 14.1}}, "ground_state": {"method": "r²SCAN+U", "program": "our DFT code", "energy_above_hull_meV_per_atom": 0, "magnetic_order": "antiferromagnetic"}, "run_times": {"this_property": ["Our DFT code, r²SCAN+U single point with Bader charges (22 atoms, 128 k-points, spin-polarised): 34 s on 16 vCPUs (AMD EPYC)."]}}